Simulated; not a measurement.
{"formula": "RbCuCl4", "space_group": "P2_1/c", "property": "electric field gradients and quadrupole couplings", "method": {"name": "r²SCAN+rVV10", "program": "dft", "known_error": "In our tests on 74 crystals, 83 quadrupole couplings of various elements lay typically 10% from the measured ones, and within 25% four times in five, though small ones can be far off."}, "notes": ["The gradients are for atoms at rest. Vzz is the tensor's principal value of largest size. A coupling is the size of eQVzz/h, for the isotope's tabulated quadrupole moment Q (Stone, IAEA, INDC(NDS)-0833, 2021). A site's number counts its element's sites in the structure's order."], "caution": "Some of these results are doubtful; see the notes after them.", "structure": {"cell": {"a": 6.847, "b": 5.776, "c": 9.39, "beta": 120.58}, "sites": [["Rb", "2a", 0, 0, 0], ["Cu", "2d", 0.5, 0, 0.5], ["Cl", "4e", 0.1372, 0.0131, 0.3916], ["Cl", "4e", 0.4592, 0.7171, 0.334]], "relaxed_in": "r²SCAN+rVV10", "starting_structure": "a calculated one from the Alexandria database"}, "values": {"sites": {"Rb": {"Vzz_1e21_V_per_m2": -2.28, "asymmetry": 0.98, "isotope": "87Rb", "quadrupole_coupling_size_MHz": 7.36, "highest_NQR_line_MHz": 4.23}, "Cu": {"Vzz_1e21_V_per_m2": -12.5, "asymmetry": 0.07, "Vzz_axis": "at 90° to its shortest bond (to Cl)", "isotope": "63Cu", "quadrupole_coupling_size_MHz": 66.3, "highest_NQR_line_MHz": 33.2}, "Cl1": {"Vzz_1e21_V_per_m2": 26.0, "asymmetry": 0.2, "isotope": "35Cl", "quadrupole_coupling_size_MHz": 51.4, "highest_NQR_line_MHz": 25.9}, "Cl2": {"Vzz_1e21_V_per_m2": 26.6, "asymmetry": 0.17, "isotope": "35Cl", "quadrupole_coupling_size_MHz": 52.5, "highest_NQR_line_MHz": 26.4}}}, "ground_state": {"method": "r²SCAN+rVV10", "program": "dft", "energy_above_hull_meV_per_atom": 35, "magnetic_order": "none"}, "notes_on_the_results": {"notes": ["Among the atoms of Cu, Vzz lies along 2 different directions.", "By Löwdin's projections, Cu's d orbitals hold 9.36 electrons, and dxy + dx²−y² − (dxz + dyz)/2 − dz² is −0.56, with z along the axis of Vzz. These counts move charge from anions to cations, so they compare only between sites with like neighbours, and to about 0.03 electron. A positive imbalance makes Vzz more positive, but uneven p orbitals, which aren't counted, often outweigh it.", "Where the asymmetry is near 1, Vzz's sign and axis say little.", "The remaining notes are on the crystal's structure and ground state.", "At its size, the gap in r²SCAN+rVV10 is typically 20 to 40% too narrow, by our tests, and can be under half the real one."]}, "run_times": {"this_property": ["r²SCAN+rVV10 single point with electric field gradients (12 atoms, 120 k-points): 6 s on 16 vCPUs (AMD EPYC).", "r²SCAN+rVV10 single point (12 atoms, 120 k-points): 9 s on 16 vCPUs (Intel Xeon).", "Together these used 4.0 vCPU-minutes."]}}